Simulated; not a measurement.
{"material": "amorphous Sn₇₃Ga₁₈Ge₉ oxide", "family": "amorphous oxide semiconductors", "design": {"base": "Sn", "second": "Ga", "second_percent": 18, "third": "Ge", "third_percent": 9, "fourth": null, "fourth_percent": 0}, "nominal_atomic_percent": {"Ga": 6.19, "Ge": 3.09, "O": 65.64, "Sn": 25.09}, "method": "One cell of this glass, which learned potentials quenched from the melt and DFT then relaxed. One cell's values scatter about the glass's. Springs kept the hot anions from pairing. So fast a quench leaves more disorder than a real glass has, and the composition may really crystallise or unmix. VASP then calculated the cells in r²SCAN+rVV10 at one k-point, without spin. A cell counts as relaxed if no force is over 0.15 eV/Å. A learned potential proposes how the ions follow a strain or a field, and directions in which it slides are pinned. That can leave one cell's modulus a fifth too high. The moduli are Voigt's averages, an upper bound. Neighbours are counted within 1.32 times the cation's usual distance to its three nearest anions, and their means are over the cations. The mean bond length averages each kind of bond's median. The formation energy is from the elements' crystals and molecules, whose runs had their own cutoff and k-meshes, with no correction. The electrons' responses are plain r²SCAN's. The spectrum is of independent electrons on a finer mesh, with the empty bands raised by HSE06's shift. Tauc's line is fitted where α is 30,000 to 200,000 per cm, and no gap is given where it ends well below the cells' lowest transitions. The index is at 633 nm, from ε∞ in a finite field, with that spectrum's dispersion.", "check_against_measurements": {"summary": "Against measurements on dense films and bulk glasses of oxides and oxynitrides, this method's mean error, and its root-mean-square error in a change, were: density 1% low and 5% (45 cases); Young's modulus 18% low and 21% (29 cases); index 1% high and 3% (34 cases); dielectric constant κ 3% low and 37% (76 cases); Tauc gap 13% low and 23% (31 cases, and 1 with no value). Over amorphous materials of all sorts, they were 1% high and 2% for 50 bond lengths, and 1% high and 13% for 53 coordination numbers. No formation energy or thermal conductivity was compared.", "properties": {"density": {"bar": "met", "least_change_taken_as_resolved": "12%"}, "Young's modulus": {"bar": "missed, with an error in a change of 21% (23% among films), against a bar of 11% and 64% for predicting no change", "least_change_taken_as_resolved": "26%"}, "refractive index": {"bar": "missed, with an error in a change of 4.1% among films, against a bar of 3.5% and 19% for predicting no change", "least_change_taken_as_resolved": "7%"}, "dielectric constant κ": {"bar": "missed, with an error in a change of 37% (45% among films), against a bar of 15% and 90% for predicting no change", "least_change_taken_as_resolved": "57%"}, "mean bond length": {"bar": "missed, with an error in a change of 2.7% among films, against a bar of 2% and 22% for predicting no change", "least_change_taken_as_resolved": "4%"}, "mean coordination number": {"bar": "missed, with an error in a change of 13% (15% among films), against a bar of 10% and 69% for predicting no change", "least_change_taken_as_resolved": "17%"}}}, "atoms_in_the_cell": {"Ga": 6, "Ge": 3, "O": 65, "Sn": 25}, "density_g_per_cm3": 6.312, "youngs_modulus_gpa": 111.878, "mean_coordination": 5.588, "mean_bond_length_angstrom": 2.028, "formation_energy_ev_per_atom": -1.74, "bulk_modulus_gpa": 90.33, "shear_modulus_gpa": 43.244, "failures": [], "structure_from_the_learned_potential": {"cubic_cell_side_angstrom": 10.706, "positions_angstrom": {"Ga": [[4.514, 4.815, 7.528], [10.414, 5.092, 9.263], [4.64, 9.515, 5.466], [9.438, 10.647, 3.946], [9.715, 2.698, 0.439], [3.65, 7.5, 2.667]], "Ge": [[5.056, 0.607, 9.145], [1.755, 8.203, 8.394], [6.881, 3.165, 9.751]], "O": [[2.151, 6.062, 0.934], [1.444, 8.666, 5.246], [10.054, 10.664, 5.69], [8.519, 1.575, 3.999], [0.286, 2.518, 2.116], [4.42, 7.22, 0.914], [6.299, 1.475, 10.186], [0.413, 2.606, 4.802], [9.697, 8.01, 4.124], [3.779, 3.156, 7.933], [4.705, 4.883, 2.085], [6.738, 8.29, 3.628], [10.575, 5.01, 3.126], [4.603, 6.464, 4.068], [6.867, 7.446, 9.044], [9.997, 1.912, 7.574], [5.333, 0.309, 4.576], [4.233, 5.799, 9.046], [10.4, 7.7, 1.761], [0.103, 4.172, 0.168], [5.591, 9.849, 1.138], [7.834, 8.963, 0.316], [8.354, 0.079, 8.6], [8.065, 6.429, 6.018], [5.631, 9.629, 9.14], [2.246, 8.704, 1.885], [1.144, 4.093, 8.345], [3.105, 1.048, 2.063], [8.003, 5.981, 3.386], [9.442, 4.64, 7.68], [6.38, 3.931, 8.267], [3.448, 0.944, 9.632], [5.453, 1.055, 7.513], [9.172, 6.031, 10.261], [0.462, 10.587, 3.242], [6.336, 3.916, 3.731], [9.076, 4.146, 5.231], [8.447, 9.941, 2.597], [3.268, 4.966, 5.869], [4.618, 2.7, 5.065], [8.433, 3.466, 1.852], [10.411, 9.144, 10.279], [3.442, 10.208, 6.692], [0.625, 6.963, 9.141], [2.5, 3.659, 3.205], [9.144, 0.905, 0.463], [4.012, 9.045, 3.728], [5.614, 8.194, 6.321], [2.547, 0.843, 4.878], [1.822, 1.656, 7.218], [7.347, 10.217, 6.081], [2.59, 8.582, 9.853], [0.632, 1.646, 10.064], [0.491, 5.647, 5.911], [2.072, 6.774, 3.587], [7.323, 2.464, 6.171], [0.838, 9.71, 7.956], [2.796, 7.474, 7.233], [7.063, 6.733, 1.175], [2.785, 3.62, 0.2], [8.939, 8.386, 7.738], [8.575, 3.139, 9.748], [5.835, 5.225, 6.184], [6.223, 1.305, 2.387], [6.067, 4.214, 0.191]], "Sn": [[7.65, 4.476, 6.786], [9.626, 6.084, 4.719], [4.039, 5.225, 0.194], [10.197, 0.211, 9.379], [0.19, 3.502, 6.656], [1.359, 10.51, 6.183], [8.523, 0.919, 6.763], [4.233, 4.424, 4.058], [0.837, 8.549, 3.316], [1.707, 1.654, 3.308], [7.405, 0.206, 1.086], [6.881, 4.841, 1.966], [4.591, 10.691, 2.673], [3.771, 1.611, 6.531], [5.923, 8.128, 10.691], [1.315, 4.432, 1.722], [9.61, 3.238, 3.507], [1.203, 7.827, 0.372], [6.486, 1.982, 4.352], [8.962, 7.801, 9.592], [6.401, 6.877, 4.942], [8.296, 7.891, 2.4], [2.252, 2.554, 9.229], [2.193, 6.637, 5.58], [7.025, 8.982, 7.629]]}}, "structure_relaxed_by_dft": {"cubic_cell_side_angstrom": 10.69, "positions_angstrom": {"Ga": [[4.507, 4.813, 7.523], [10.432, 5.107, 9.239], [4.617, 9.5, 5.464], [9.4, 10.598, 3.963], [9.707, 2.705, 0.447], [3.649, 7.475, 2.657]], "Ge": [[5.053, 0.576, 9.121], [1.814, 8.206, 8.371], [6.86, 3.158, 9.74]], "O": [[2.142, 6.076, 0.923], [1.452, 8.654, 5.233], [10.033, 10.651, 5.706], [8.5, 1.563, 3.982], [0.275, 2.523, 2.128], [4.413, 7.219, 0.899], [6.284, 1.459, 10.167], [0.39, 2.61, 4.821], [9.674, 8.02, 4.124], [3.792, 3.141, 7.955], [4.684, 4.935, 2.112], [6.695, 8.279, 3.591], [10.541, 5.02, 3.135], [4.548, 6.468, 4.118], [6.878, 7.401, 9.006], [9.979, 1.851, 7.621], [5.322, 0.304, 4.569], [4.224, 5.809, 9.043], [10.38, 7.69, 1.747], [0.112, 4.189, 0.178], [5.572, 9.827, 1.105], [7.815, 8.953, 0.292], [8.306, 0.041, 8.601], [8.039, 6.453, 6.043], [5.616, 9.581, 9.087], [2.247, 8.713, 1.877], [1.177, 4.097, 8.359], [3.105, 1.037, 2.05], [7.97, 5.99, 3.398], [9.452, 4.578, 7.658], [6.375, 3.95, 8.257], [3.437, 0.915, 9.603], [5.466, 1.048, 7.491], [9.164, 6.032, 10.216], [0.454, 10.575, 3.253], [6.316, 3.894, 3.706], [9.0, 4.172, 5.195], [8.421, 9.924, 2.581], [3.237, 4.924, 5.882], [4.613, 2.691, 5.061], [8.417, 3.473, 1.852], [10.409, 9.158, 10.268], [3.426, 10.209, 6.703], [0.677, 6.964, 9.119], [2.495, 3.648, 3.209], [9.13, 0.906, 0.449], [3.984, 9.03, 3.722], [5.603, 8.171, 6.306], [2.539, 0.848, 4.866], [1.797, 1.697, 7.192], [7.349, 10.168, 6.034], [2.639, 8.595, 9.84], [0.647, 1.646, 10.075], [0.491, 5.655, 5.915], [2.048, 6.748, 3.567], [7.33, 2.452, 6.166], [0.87, 9.71, 7.953], [2.849, 7.468, 7.201], [7.051, 6.722, 1.156], [2.793, 3.616, 0.233], [8.969, 8.358, 7.702], [8.558, 3.14, 9.735], [5.819, 5.193, 6.144], [6.216, 1.297, 2.373], [6.032, 4.185, 0.211]], "Sn": [[7.643, 4.466, 6.769], [9.605, 6.095, 4.745], [4.024, 5.228, 0.206], [10.178, 0.236, 9.349], [0.244, 3.428, 6.695], [1.352, 10.495, 6.168], [8.484, 0.893, 6.774], [4.224, 4.415, 4.074], [0.837, 8.538, 3.304], [1.704, 1.646, 3.287], [7.393, 0.202, 1.067], [6.868, 4.844, 1.962], [4.592, 10.659, 2.656], [3.77, 1.615, 6.534], [5.906, 8.109, 10.628], [1.299, 4.465, 1.749], [9.58, 3.239, 3.517], [1.216, 7.856, 0.353], [6.479, 1.967, 4.342], [8.963, 7.814, 9.574], [6.384, 6.868, 4.919], [8.278, 7.882, 2.381], [2.269, 2.55, 9.259], [2.199, 6.62, 5.566], [7.043, 8.925, 7.585]]}}, "run_times": ["melt and quench on the learned potential PET-MAD-S 1.6 (with VASP's single points, to correct its pressure), 6 runs (96 to 99 atoms): 2,637 to 5,464 s each on 16 vCPUs (AMD EPYC, Intel Xeon).", "r²SCAN+rVV10 relaxation in VASP, 6 runs (96 to 99 atoms): 720 to 3,060 s each on 16 vCPUs (AMD EPYC).", "r²SCAN response to a field in VASP, 4 runs (99 atoms): 2,276 to 2,953 s each on 16 vCPUs (AMD EPYC).", "r²SCAN+rVV10 force constants in VASP, 4 runs (99 atoms): 1,477 to 1,710 s each on 16 vCPUs (AMD EPYC, Intel Xeon).", "r²SCAN+rVV10 elastic constants in VASP, 5 runs (96 to 99 atoms): 2,486 to 3,291 s each on 16 vCPUs (AMD EPYC).", "HSE06 levels in VASP, 4 runs (99 atoms): 275 to 414 s each on 16 vCPUs (AMD EPYC, Intel Xeon).", "r²SCAN optical spectrum in VASP, 4 runs (99 atoms): 1,333 to 2,614 s each on 16 vCPUs (AMD EPYC, Intel Xeon).", "r²SCAN+rVV10 elastic constants in VASP, with no result: 3,336 s on 16 vCPUs (AMD EPYC)."]}